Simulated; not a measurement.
{"formula": "LaNiRhGaAs", "space_group": "P4/nmm", "property": "Bader charges", "method": {"name": "r²SCAN, with Bader's analysis of the density", "program": "our DFT code", "known_error": "In our tests on over 100 crystals, our DFT code's and VASP's mean charges of an element differed by 0.01 e in the median, and by about 0.3 e at most, in perchlorates, where our DFT code's match a calculation with all the electrons."}, "notes": ["A Bader charge is not an oxidation state: in a salt it's usually smaller, and in an alloy it also counts how the atoms share the space.", "Our own script averages the atoms' charges, and gives any maximum of the density on a bond between two like atoms of a non-metal or metalloid to those atoms.", "Electrons between the atoms, as in an electride, count as an atom's unless the density has a maximum there."], "structure": {"origin_choice": 2, "cell": {"a": 4.2, "c": 10.159}, "sites": [["La", "2c", 0.25, 0.25, 0.2352], ["Ni", "2a", 0.75, 0.25, 0], ["Rh", "2c", 0.25, 0.25, 0.6349], ["Ga", "2b", 0.75, 0.25, 0.5], ["As", "2c", 0.25, 0.25, 0.8809]], "relaxed_in": "r²SCAN", "starting_structure": "a calculated one from the Open Quantum Materials Database"}, "values": {"mean_charges_e": {"La": 1.58, "Ni": -0.09, "Rh": -1.04, "Ga": 0.27, "As": -0.73}, "mean_basin_volumes_Å3": {"La": 20.7, "Ni": 13.2, "Rh": 21.2, "Ga": 15.0, "As": 19.5}}, "ground_state": {"method": "r²SCAN", "program": "our DFT code", "energy_above_hull_meV_per_atom": 121, "magnetic_order": "none"}, "run_times": {"this_property": ["Our DFT code, r²SCAN single point with Bader charges (10 atoms, 486 k-points): 89 s on 4 vCPUs (Intel Xeon)."]}}